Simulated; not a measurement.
{"formula": "Ba5Ge3F", "space_group": "I4/mcm", "property": "plasma frequency and Fermi velocity", "method": {"name": "r²SCAN", "program": "The DFT code and BoltzTraP2 26.3.1", "known_error": "In our tests on 28 metals, its plasma frequencies missed the measured ones by 13% in the median and were mostly too high, most of all in the magnets Fe and FeSn, at 1.7 and 2.6 times the measured."}, "notes": ["BoltzTraP2 interpolated the bands from 100 irreducible k-points. The sums over the Fermi surface are at 300 K, without spin–orbit coupling. The plasma frequency is Drude's, unscreened. All electrons are taken to have one mean free path λ, which isn't calculated. Correlations that make electrons heavier are left out."], "structure": {"cell": {"a": 8.528, "c": 16.585}, "sites": [["Ba", "4c", 0, 0, 0], ["Ba", "16l", 0.1708, 0.6708, 0.1498], ["Ge", "4a", 0, 0, 0.25], ["Ge", "8h", 0.395, 0.895, 0], ["F", "4b", 0, 0.5, 0.25]], "relaxed_in": "r²SCAN", "starting_structure": "a calculated one from the Alexandria database"}, "values": {"plasma_frequency_eV": 1.65, "rms_fermi_velocity_1e5_m_per_s": 2.21, "resistivity_times_mean_free_path_1e-16_ohm_m2": 47.4, "lowest_plasma_frequency_eV": 0.76, "highest_plasma_frequency_eV": 1.95, "resistivity_times_mean_free_path_along_best_axis_1e-16_ohm_m2": 37.0, "resistivity_times_mean_free_path_along_worst_axis_1e-16_ohm_m2": 108}, "ground_state": {"method": "r²SCAN", "program": "dft", "energy_above_hull_meV_per_atom": 11, "magnetic_order": "none"}, "notes_on_the_results": {"notes": ["The plasma frequency is 1.95 eV in the ab plane and 0.76 along c, with a root mean square of 1.65. On their own k-mesh, these sums have 0.71 states per eV and atom at the Fermi level.", "The resistivity times λ is 37.0 × 10⁻¹⁶ Ω m² in the ab plane and 108 along c, with a harmonic mean of 47.4."]}, "run_times": {"this_property": ["r²SCAN single point with band energies, 5 runs (18 atoms, 75 k-points): from 12 s (bands at 20 k-points) to 72 s (bands at 320 k-points) on 16 vCPUs (AMD EPYC), summing to 3.2 min.", "BoltzTraP2, band interpolation and Boltzmann transport, 3 runs (18 atoms, 6 bands): from 2 s (20 irreducible k-points) to 4 s (100 irreducible k-points) on 4 vCPUs (AMD EPYC), summing to 8 s.", "Together these used 52 vCPU-minutes."]}}